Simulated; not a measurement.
{"formula": "La5FeRe3O16", "space_group": "P-1", "property": "orbital make-up of the electronic states", "method": {"name": "r²SCAN+U (U = 2.5 eV on Fe), with Löwdin's projections of the states", "program": "our DFT code", "known_error": "In our tests on eleven compounds of Cr to Ni, VASP's U, which acts on other orbitals than our DFT code's, gave the d states 1 to 9 points more of the valence edge, in one made the lowest empty state another band's, and moved the d states' centre up by up to 0.4 eV and the anion's p down by up to 0.6 in the five where those were compared, while another choice of orbitals often changes a share by 10 to 60% of itself."}, "notes": ["Our DFT code projects the states on free atoms' orbitals, made orthogonal by Löwdin's method, and our own script averages over energy, so counts and shares are approximate.", "A shell's centre is the mean energy of the middle 80% of its filled states, over all its element's atoms, and its marks are the means around their 10% and 90% points. Its count includes its share of the bonds, so a formally empty shell has one too.", "What a shell has below the lowest energy that is counted, as in the 2s bands of N, O and F, is left out, so its count can be short.", "Energies are from the valence-band top, and states are counted down to −12 eV. A shell may have gaps between its marks, so its centre is a mean and needn't be a level. Weight in a distant band can pull a mark far out, and the centre too.", "The U lowers the filled states of the shell that it acts on and raises the empty ones, so these figures depend on its size.", "The shares of the highest filled and the lowest empty state are means over any states that are degenerate with them. Those within 0.3 eV can differ, since a flatter band nearby can outweigh that state.", "The rest of the states lies in shells that aren't named, such as most elements' outer s, or in no orbital, as between the atoms. Most metals' empty p shells aren't projected on, so their neighbours' counts and shares take in part of that weight.", "The d shell of La is wide enough to take in part of the neighbours' states, so its weight in the filled states can be too high.", "The f shell of La is empty in the free atom, so its count is mixed in from other states, and its weight in the filled states depends much on the projection.", "These states are calculated without spin–orbit coupling, which would split Re 5d.", "The remaining notes are on the crystal's structure and ground state.", "The magnetic orders were compared without spin–orbit coupling, which is strong on Re, and can change which is lowest.", "r²SCAN+U can choose the wrong magnetic order, or give one to a crystal that really has none."], "caution": "The crystal's structure or ground state is in some doubt; see the notes after the results.", "values": {"filled_shells": {"La 5d": {"electrons_per_atom": 1.1, "centre_eV": -4.99, "lower_mark_eV": -7.1, "upper_mark_eV": -2.8}, "La 4f": {"electrons_per_atom": 0.2, "centre_eV": -3.93, "lower_mark_eV": -6.2, "upper_mark_eV": -2.0}, "Fe 3d": {"electrons_per_atom": 6.1, "centre_eV": -4.04, "lower_mark_eV": -6.7, "upper_mark_eV": -0.9}, "Re 5d": {"electrons_per_atom": 4.3, "centre_eV": -5.39, "lower_mark_eV": -7.5, "upper_mark_eV": -0.5}, "O 2p": {"electrons_per_atom": 4.8, "centre_eV": -4.53, "lower_mark_eV": -7.0, "upper_mark_eV": -2.7}}, "shares_within_0.3_eV_of_the_valence_band_top_percent": {"Re 5d": 54, "O 2p": 35, "La 5d": 4, "Fe 3d": 2, "La 4f": 2, "the rest": 3}, "shares_within_0.3_eV_of_the_conduction_band_bottom_percent": {"Re 5d": 59, "O 2p": 29, "La 5d": 6, "La 4f": 2, "Fe 3d": 1, "the rest": 2}, "shares_of_the_highest_filled_state_percent": {"Re 5d": 54, "O 2p": 38, "La 5d": 3, "La 4f": 2, "Fe 3d": 1, "the rest": 2}, "shares_of_the_lowest_empty_state_percent": {"Re 5d": 60, "O 2p": 29, "La 5d": 6, "La 4f": 2, "the rest": 3}, "other_spins_edge_below_the_valence_band_top_eV": 0.27, "other_spins_edge_above_the_conduction_band_bottom_eV": 0.05, "top_and_bottom_have_opposite_spins": false}, "structure": {"cell": {"a": 5.638, "b": 5.635, "c": 10.271, "alpha": 93.43, "beta": 93.66, "gamma": 90.18}, "sites": [["La", "1a", 0, 0, 0], ["La", "2i", 0.0247, 0.5136, 0.698], ["La", "2i", 0.4959, 0.9677, 0.2946], ["Fe", "1h", 0.5, 0.5, 0.5], ["Re", "1b", 0, 0, 0.5], ["Re", "2i", 0.4446, 0.4449, 0.1037], ["O", "2i", 0.0738, 0.0725, 0.684], ["O", "2i", 0.1948, 0.6976, 0.5029], ["O", "2i", 0.2227, 0.2264, 0.1738], ["O", "2i", 0.2342, 0.7035, 0.1339], ["O", "2i", 0.283, 0.1798, 0.4646], ["O", "2i", 0.302, 0.7714, 0.8664], ["O", "2i", 0.306, 0.3099, 0.9359], ["O", "2i", 0.4539, 0.4546, 0.7032]], "relaxed_in": "r²SCAN+U (U = 2.5 eV on Fe)", "starting_structure": "a measured one from the Crystallography Open Database"}, "ground_state": {"method": "r²SCAN+U", "program": "our DFT code", "energy_above_hull_meV_per_atom": 16, "magnetic_order": "ferrimagnetic", "kind_of_order_is_decided_in_this_method": false}, "notes_on_the_results": {"notes": ["The remaining notes are on the crystal's structure and ground state.", "The magnetic order is undecided, since the lowest states are too close to rank with confidence.", "The electrons with a U may settle in several states, and this is the lowest that a search found in this cell.", "The crystal has moments on Re, which has no U, and in our tests on such compounds the gap in r²SCAN+U was typically a third of HSE06's."]}, "run_times": {"this_property": ["Our DFT code, r²SCAN+U single point with density of states (25 atoms, 75 k-points, 600-point k-mesh for the density of states, spin-polarised): 3.6 min on 16 vCPUs (AMD EPYC)."]}}